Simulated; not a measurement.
{"formula": "CdGeAs2", "space_group": "I-42d", "property": "sound speeds, the Debye temperature, and rough estimates of the thermal conductivity", "method": {"name": "Christoffel's equation for sound, starting from the crystal as relaxed in BEEF-vdW", "program": "VASP 6.6.1", "run_in": "BEEF-vdW", "by_quantity": ["Debye temperature, longitudinal speed of sound, transverse speed of sound: BEEF-vdW, from the elastic constants"], "in_general": "The elastic constants, from strained cells in the ground state's own method, give the speeds and the Debye temperature. Cahill's model gives the conductivity of a glass, and Slack's formula a rough one for the crystal, with no scattering calculated and the anharmonicity guessed from Poisson's ratio. In our test on 51 measured crystals, with r²SCAN's elastic constants, Slack's was typically off by a factor of 2.6, either way. The ground state's own program gives the stresses. Our own scripts fit the elastic constants to them, and apply the published formulas."}, "structure": {"cell": {"a": 6.107, "c": 11.54}, "sites": [["Cd", "4a", 0, 0, 0], ["Ge", "4b", 0, 0, 0.5], ["As", "8d", 0.278, 0.25, 0.125]], "relaxed_in": "BEEF-vdW", "starting_structure": "a calculated one from the Materials Project"}, "values": {"longitudinal_sound_speed_of_a_polycrystal_in_km/s": 4.01, "shear_sound_speed_of_a_polycrystal_in_km/s": 2.23, "Debye_mean_of_the_sound_speeds_in_km/s": 2.46, "highest_sound_speed_in_any_direction_in_km/s": 4.27, "lowest_sound_speed_in_any_direction_in_km/s": 1.76, "acoustic_impedance_of_a_polycrystal_in_MRayl": 20.7, "Debye_temperature_from_the_elastic_constants_in_K": 245, "least_lattice_thermal_conductivity_at_300_K_by_Cahill's_model_in_W/(m_K)": 0.5, "lattice_thermal_conductivity_at_300_K_by_Slack's_formula_in_W/(m_K)": 3.6}, "notes_on_the_results": {"notes": ["Sound, from the elastic constants by VASP's BEEF-vdW: in a polycrystal 4.01 km/s lengthwise and 2.23 in shear, from a bulk modulus of 48.6 GPa, a shear modulus of 25.7 GPa and a density of 5.17 g/cm³. Its acoustic impedance is 20.7 MRayl.", "The three waves' speeds in km/s are 3.79, 2.60 and 2.50 along a; 3.57, 2.60 and 2.60 along c. Over all directions they range from 1.76 to 4.27.", "Debye temperature: 245 K, from a mean speed of 2.46 km/s, which is over the single crystal's directions and weights the slowest waves most.", "Cahill's model gives 0.50 W/(m K) at 300 K for the conductivity that its lattice would have as a glass, which is roughly the least that it could have.", "Slack's formula gives 3.6 W/(m K) at 300 K, for 8 atoms in the primitive cell and a Grüneisen parameter of 1.63, which is only guessed from Poisson's ratio, 0.28. No scattering of phonons was calculated."]}, "run_times": {"this_calculation": ["The learned potential PET-OMat, finite-difference Hessian to precondition DFT's relaxation, 4 runs (8 atoms): 11 to 12 s each on 4 vCPUs (AMD EPYC), summing to 47 s.", "VASP, BEEF-vdW relaxation in a fixed cell for the elastic constants, 4 runs (8 atoms, 11×11×11 k-mesh): from 13 min (3 steps) to 27 min (2 steps) on 16 vCPUs, summing to 76 min.", "Together these used 20 vCPU-hours."]}}